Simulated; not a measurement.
{"series": "Conductors on both sides of 4 atomic planes of TiC(001)", "what_changes": "the conductor, and with it the match of the lattices", "about": "These values are gathered from the members' own records, and the series may have further members that aren't given here. A pair of members is compared in the methods that have both. The methods disagree on it if two put it in opposite orders, each by more than any stated margin, and it's otherwise too close to tell if one is within that margin. Signs are counted likewise. A percentage is null where the mean size is within the margin. Agreement between methods doesn't show that they're right.", "quantities": [{"quantity": "the specific resistance at 300 K, in fΩ m²", "methods_and_checks": ["Landauer transmission at zero bias between perfect leads, by plane-wave DFT, with every method on one structure. The value is 1/G − (1/G₁ + 1/G₂)/2, where G₁ and G₂ are the ballistic conductances of the two leads alone. This method missed its lab check. On sharp joins of 27 pairs of elemental metals, the main method differed from the resistances measured in cold, mostly sputtered multilayers by a factor of 1.8 on average, with 16 too high, and several off by over threefold. A magnet counted by a quarter of the sum of its two spins' resistances. Without the 4 pairs that mix most in those samples the mean factor was 1.6. Where two pairs' measurements differ by over 75%, it ordered them rightly 83% of the time. Through a layer of h-BN it was many orders of magnitude under the one measurement, whose transferred sheet may not have been in clean contact. We found no usable measurement for a conducting liner, a residue or a compound's join."], "members": [{"member": "Cu(111)", "note": "5:3:5 cells of Cu:TiC:Cu, with their closest rows of metal atoms 14° apart and strains of up to 1.8%. Other forms, in r²SCAN: 8.23 (0.03 J/m² higher).", "r²SCAN": 8.37, "PBEsol": 7.67, "LAK": 8.62}, {"member": "Ir(111)", "note": "16:11:16 cells of Ir:TiC:Ir, with their closest rows of metal atoms 4° apart and strains of up to 1.3%. Other forms, in r²SCAN: 2.8 (0.01 J/m² higher).", "r²SCAN": 2.84, "PBEsol": 2.76, "LAK": 2.87}, {"member": "Mo(110)", "note": "7:5:7 cells of Mo:TiC:Mo, with their closest rows of metal atoms 9° apart and strains of up to 2.0%.", "r²SCAN": 3.61, "PBEsol": 3.49, "LAK": 3.77}, {"member": "Rh(111)", "note": "15:10:15 cells of Rh:TiC:Rh, with their closest rows of metal atoms 4° apart and strains of up to 1.4%.", "r²SCAN": 3.21, "PBEsol": 2.97, "LAK": 3.33}, {"member": "Ru(0001)", "note": "15:10:15 cells of Ru:TiC:Ru, with their closest rows of metal atoms 4° apart and strains of up to 1.8%.", "r²SCAN": 2.65, "PBEsol": 2.6, "LAK": 2.67}], "agreement": {"margin": 0.02, "all methods": {"on_each_member's_sign": {"agree": 5, "disagree": 0}, "on_each_pair's_order": {"agree": 10, "disagree": 0}}, "PBEsol against r²SCAN": {"on_each_member's_sign": {"agree": 5, "disagree": 0}, "on_each_pair's_order": {"agree": 10, "disagree": 0}, "mean_difference": -0.238, "mean_absolute_difference_as_percent_of_the_mean_size": 5.8, "mean_absolute_difference_in_changes_between_members_as_percent_of_their_mean_size": 12.0}, "LAK against r²SCAN": {"on_each_member's_sign": {"agree": 5, "disagree": 0}, "on_each_pair's_order": {"agree": 10, "disagree": 0}, "mean_difference": 0.116, "mean_absolute_difference_as_percent_of_the_mean_size": 2.8, "mean_absolute_difference_in_changes_between_members_as_percent_of_their_mean_size": 4.8}}}, {"quantity": "the work of adhesion (the least, where several interfaces were parted), in J/m²", "methods_and_checks": ["Plane-wave DFT, at 0 K, with the other methods as single points. Works of adhesion missed our lab check, on 12 similar pairs, nearly all with Cu. Clean cells at 0 K differed from the measurements, most of which were made hot, by 99% of their size on average (10 too high)."], "members": [{"member": "Cu(111)", "note": "5:3:5 cells of Cu:TiC:Cu, with their closest rows of metal atoms 14° apart and strains of up to 1.8%.", "r²SCAN": 1.99, "PBEsol": 2.17, "RPBE": 1.5}, {"member": "Ir(111)", "note": "16:11:16 cells of Ir:TiC:Ir, with their closest rows of metal atoms 4° apart and strains of up to 1.3%.", "r²SCAN": 2.98, "PBEsol": 3.23, "RPBE": 2.38}, {"member": "Mo(110)", "note": "7:5:7 cells of Mo:TiC:Mo, with their closest rows of metal atoms 9° apart and strains of up to 2.0%.", "r²SCAN": 3.55, "PBEsol": 3.87, "RPBE": 3.02}, {"member": "Rh(111)", "note": "15:10:15 cells of Rh:TiC:Rh, with their closest rows of metal atoms 4° apart and strains of up to 1.4%.", "r²SCAN": 2.92, "PBEsol": 3.29, "RPBE": 2.32}, {"member": "Ru(0001)", "note": "15:10:15 cells of Ru:TiC:Ru, with their closest rows of metal atoms 4° apart and strains of up to 1.8%.", "r²SCAN": 3.2, "PBEsol": 3.65, "RPBE": 2.61}], "agreement": {"margin": 0.05, "all methods": {"on_each_member's_sign": {"agree": 5, "disagree": 0}, "on_each_pair's_order": {"agree": 9, "disagree": 1}}, "PBEsol against r²SCAN": {"on_each_member's_sign": {"agree": 5, "disagree": 0}, "on_each_pair's_order": {"agree": 9, "disagree": 1}, "mean_difference": 0.314, "mean_absolute_difference_as_percent_of_the_mean_size": 10.7, "mean_absolute_difference_in_changes_between_members_as_percent_of_their_mean_size": 19.4}, "RPBE against r²SCAN": {"on_each_member's_sign": {"agree": 5, "disagree": 0}, "on_each_pair's_order": {"agree": 10, "disagree": 0}, "mean_difference": -0.562, "mean_absolute_difference_as_percent_of_the_mean_size": 19.2, "mean_absolute_difference_in_changes_between_members_as_percent_of_their_mean_size": 8.5}}}]}